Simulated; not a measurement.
{"formula": "Th2IrI2", "space_group": "C2/m", "property": "optical response and colour of a metal", "method": {"name": "r²SCAN+rVV10", "program": "dft", "known_error": "In our tests on 21 metals, its reflectance near 633 nm missed the measured one by 4 percentage points in the median, but by 19 to 28 in copper, TiN and AuAl₂, and in an earlier test by 38 in VN."}, "notes": ["The spectrum is that of independent particles, without local fields or spin–orbit coupling. The free electrons' damping isn't calculated, but taken as 0.1 eV. The transitions between bands are smeared by 0.1 eV, and their lifetimes, which would smooth peaks and dips, are left out.", "A reflectance is a flat surface's at normal incidence, and the colour is that of its mirror reflection in daylight. They and ε are means over polarisations. The film is free-standing and has that mean ε, and the sunlight is AM1.5G. The sphere is far smaller than the wavelength, and a value for a range is a mean over photon energy. The dip is the lowest clear local minimum from 390 to 750 nm, and its place is only rough.", "Local fields would change ε most for light polarised perpendicular to its layers.", "The lowest plasmon is taken as the first energy at which ε₁ rises through zero with an ε₂ under 2, or under 5 if that zero is sharp. The strongest peak of energy loss can lie far higher. Over 8 eV ε₁ often grazes zero, so the plasmon can be many eV wide, and another zero could have counted. Its energy hasn't been tested against measurement."], "caution": "The crystal's structure or ground state is in some doubt; see the notes after the results.", "structure": {"cell": {"a": 7.196, "b": 4.213, "c": 12.083, "beta": 113.29}, "sites": [["Th", "4i", 0.2376, 0, 0.8617], ["Ir", "2a", 0, 0, 0], ["I", "4i", 0.5662, 0, 0.3469]], "relaxed_in": "r²SCAN+rVV10", "starting_structure": "a calculated one from the Alexandria database"}, "values": {"unscreened_plasma_energy_of_free_electrons_eV": 2.33, "least_unscreened_plasma_energy_over_polarisations_eV": 0.55, "polarisation_of_plasmon_and_onset": "in the direction in which the crystal conducts best", "lowest_plasmon_eV": 15.13, "interband_onset_eV": null, "reflectance_percent": {"450 nm": 31, "550 nm": 25, "633 nm": 26, "650 nm": 26}, "permittivity_at_633_nm": {"ε1": 7.8, "ε2": 4.2}, "dip_in_reflectance": {"wavelength_nm": 560, "reflectance_percent": 25}, "interband_ε2": {"0.5 eV": 14, "0.75 eV": 17, "1 eV": 9.4, "1.25 eV": 3.6, "1.5 eV": 4.9, "2 eV": 4.4, "3 eV": 7.5, "5 eV": 8.9}, "colour_CIELAB": {"L*": 58, "a*": 3, "b*": -7, "C*": 8}, "sunlight_absorbed_by_an_opaque_piece_percent": 66, "daylight_through_a_10_nm_film_percent": 59, "width_of_hyperbolic_range_eV": 0.11, "absorption_of_a_small_sphere_in_water_um2_per_um3": {"400 to 700 nm": 7.9, "700 to 1350 nm": 9.1}, "mean_interband_ε2_from_800_to_2500_nm": 10}, "ground_state": {"method": "r²SCAN+rVV10", "program": "dft", "energy_above_hull_meV_per_atom": 0, "magnetic_order": "none"}, "notes_on_the_results": {"notes": ["The free electrons' plasma energy is 2.33 eV (3.1 along b, 2.5 along a and 0.5 perpendicular to the ab plane). The plasmon is given for light polarised in the direction in which the crystal conducts best. That polarisation's ε₁ first rises through zero at 1.23 eV, but with an ε₂ of 4.3 that is too damped to count as a plasmon. With such a loss a zero counts only if its width is under a fifth of its energy, and this one's width is 0.26 eV, which depends on the assumed damping. The lowest zero that is sharp, or has little loss, is the plasmon at 15.13 eV.", "Up to 8 eV, the mean ε₂ of the transitions between bands has local peaks of 18 at 0.7 eV, 13 at 3.5 eV, 14 at 5.3 eV and 10 at 6.9 eV. For light polarised in the direction in which the crystal conducts best, the ε₂ of the transitions between bands is already over 1 at 0.3 eV, the lowest energy that is looked at, so no onset is given. A clear window, in which it stays under 1 just above the plasmon, is looked for only where the plasmon lies under 5 eV.", "At 633 nm, by axis, ε is 4.2 + 4.4i along b, 4.3 + 4.1i along a and 15 + 4.0i perpendicular to the ab plane. Depending on the polarisation, the reflectance runs from 21 to 36%, a contrast of 15 points.", "Between 0.5 and 5 eV, a small sphere of it in water absorbs with its most prominent peak at 3.88 eV, where its cross-section for each volume is 32 μm² per μm³ and ε is 0.60 + 8.0i for the polarisation that absorbs most. The sphere's plasmon needs ε₁ near −3.5 and a small ε₂.", "From 0.3 eV, the lowest energy that is looked at, to 0.41 eV the crystal is hyperbolic: ε₁ is negative for one polarisation and positive for another, and in both larger in size than ε₂. The loss matters least at 0.30 eV, where ε is −70 + 41i along b and 7.2 + 1.1i perpendicular to the ab plane. Its upper end is set by the negative ε₁, and just beyond it ε is −27 + 27i along b.", "The remaining notes are on the crystal's structure and ground state.", "The crystal's relaxation moved far from the starting structure.", "The crystal's structure is within 0.1 Å of space group R-3m.", "Learned potentials relaxed some other structures of this formula and put them higher, and DFT didn't calculate them, so one may still be lower."]}, "run_times": {"this_property": ["r²SCAN+rVV10 single point with independent-particle optics (5 atoms, 351 k-points, 113 bands, k·p interpolation between the k-points): 56 s on 4 vCPUs (AMD EPYC)."]}}